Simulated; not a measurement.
{"formula": "Y2CuP", "space_group": "Amm2", "property": "orbital make-up of the electronic states", "method": {"name": "r²SCAN, with Löwdin's projections of the states", "program": "our DFT code", "known_error": "In our tests on 61 crystals, our DFT code and VASP agreed within 0.05 eV on a centre and 1 point on a share nine times in ten, but another choice of orbitals often changes a share by 10 to 60% of itself, and typically moves a centre by 0.1 eV, or by 0.3 for an early metal's d and 0.7 for a metal's p."}, "notes": ["Our DFT code projects the states on free atoms' orbitals, made orthogonal by Löwdin's method, and our own script averages over energy, so counts and shares are approximate.", "A shell's centre is the mean energy of the middle 80% of its filled states, over all its element's atoms, and its marks are the means around their 10% and 90% points. Its count includes its share of the bonds, so a formally empty shell has one too.", "Energies are from the Fermi level, and states are counted down to −12 eV, or −17 for Y 4d and P 3p. A shell may have gaps between its marks, so its centre is a mean and needn't be a level. Weight in a distant band can pull a mark far out, and the centre too.", "Densities of states are of both spins, and are converged to about 5%, except beside narrow peaks and in dips. Those at the Fermi level are averaged over about 0.1 eV, so beside a steep edge they take in its tail.", "The rest of the states lies in shells that aren't named, such as most elements' outer s, or in no orbital, as between the atoms. Most metals' empty p shells aren't projected on, so their neighbours' counts and shares take in part of that weight.", "The d shell of Y is wide enough to take in part of the neighbours' states, so its weight in the filled states and at the Fermi level can be too high.", "The remaining notes are on the crystal's structure and ground state.", "r²SCAN can give a metal moments that are too large, or that the real one lacks, and can choose the wrong order."], "structure": {"cell": {"a": 3.957, "b": 3.978, "c": 10.643}, "sites": [["Y", "2a", 0, 0, 0], ["Y", "2b", 0.5, 0, 0.2862], ["Cu", "2a", 0, 0, 0.7107], ["P", "2b", 0.5, 0, 0.5707]], "relaxed_in": "r²SCAN", "starting_structure": "a calculated one from the Alexandria database"}, "values": {"filled_shells": {"Y 4d": {"electrons_per_atom": 2.1, "centre_eV": -2.23, "lower_mark_eV": -6.5, "upper_mark_eV": -0.3}, "Cu 3d": {"electrons_per_atom": 9.7, "centre_eV": -3.46, "lower_mark_eV": -4.2, "upper_mark_eV": -2.6}, "P 3p": {"electrons_per_atom": 4.0, "centre_eV": -3.66, "lower_mark_eV": -5.4, "upper_mark_eV": -1.7}}, "states_at_the_fermi_level_per_eV_per_atom": 0.49, "mean_states_per_eV_per_atom_in_ranges_from_the_fermi_level": {"−1.5 to 0 eV": 0.45, "−0.3 to 0 eV": 0.48, "0 to 0.3 eV": 0.58, "0 to 1.5 eV": 0.61}, "shares_at_the_fermi_level_percent": {"Y 4d": 75, "Cu 3d": 5, "P 3p": 3, "the rest": 17}, "states_at_the_fermi_level_per_eV_per_atom_of_its_element": {"Y 4d": 0.73, "Cu 3d": 0.092, "P 3p": 0.061}}, "ground_state": {"method": "r²SCAN", "program": "our DFT code", "energy_above_hull_meV_per_atom": 89, "magnetic_order": "ferromagnetic"}, "notes_on_the_results": {"notes": ["Within 1.5 eV of the Fermi level the density of states, per eV and atom and averaged over about 0.1 eV, is highest (0.95) at the lower end of that range. Within 1.5 eV of the Fermi level it is lowest (0.12) at −1.10 eV."]}, "run_times": {"this_property": ["Our DFT code, r²SCAN single point with density of states (4 atoms, 900 k-points, 5,508-point k-mesh for the density of states, spin-polarised): 58 s on 16 vCPUs (Intel Xeon)."]}}